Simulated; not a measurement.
{"formula": "K3TaS4", "space_group": "Pnma", "property": "refractive index and optical absorption", "method": {"name": "r²SCAN+rVV10 by independent particles, moved to HSE06's gap, without excitons, local fields, phonons or spin–orbit coupling", "program": "dft", "known_error": "In our tests on 54 crystals with direct gaps over 1.2 eV, it missed the refractive index measured below the gap by 3% on average, while Abbe numbers were about a quarter too high, and absorption near the edge was often only half the measured."}, "notes": ["The onsets share the error of HSE06's gap. In our tests on 150 semiconductors to which it gave 1 to 4 eV, HSE06 missed the measured gap by 0.3 eV on average, and was up to about 1 eV too narrow in ionic ones.", "The remaining notes are on the crystal's structure and ground state.", "The gap in r²SCAN+rVV10 is typically 20 to 30% too narrow, by our tests."], "values": {"refractive_index_at_long_wavelengths": 2.02, "electronic_permittivity": 4.1, "refractive_index_at_589_nm": 2.12, "refractive_index_at_589_nm_by_polarisation": {"along a": 2.12, "along b": 2.13, "along c": 2.11}, "birefringence_at_long_wavelengths": 0.023, "birefringence_at_589_nm": 0.028, "abbe_number": 14, "onset_of_direct_absorption_at_1_per_μm_eV": 3.94, "onset_above_band_gap_eV": 0.21, "onset_of_direct_absorption_at_10_per_μm_eV": 4.03, "direct_absorption_at_589_nm_per_μm": 0, "efficiency_of_an_ideal_solar_cell_0.5_μm_thick_by_direct_absorption_percent": 0.1}, "structure": {"cell": {"a": 9.238, "b": 10.625, "c": 9.344}, "sites": [["K", "4c", 0.1347, 0.25, 0.0825], ["K", "8d", 0.0563, 0.5441, 0.2885], ["Ta", "4c", 0.2135, 0.25, 0.5139], ["S", "4c", 0.1917, 0.25, 0.7557], ["S", "4c", 0.4882, 0.25, 0.085], ["S", "8d", 0.1665, 0.5732, 0.9475]], "relaxed_in": "r²SCAN+rVV10", "starting_structure": "a measured one from the Crystallography Open Database"}, "ground_state": {"method": "r²SCAN+rVV10", "program": "dft", "energy_above_hull_meV_per_atom": 0, "magnetic_order": "none"}, "notes_on_the_results": {"notes": ["Every transition is moved up by 0.64 eV, which makes the least direct gap 3.73 eV, as in HSE06. That is also its band gap.", "The transition across r²SCAN+rVV10's least direct gap, at Γ, is forbidden or nearly so: its Kane energy 2|p|²/m is under 0.01 eV. The first transition at that point whose mean Kane energy is 1 eV or more lies 0.65 eV higher.", "Some polarisation reaches 1 per μm at 3.91 eV, and at 3.99 eV all of them do, a spread of 0.08 eV. By axis, it is first reached at 3.97 eV along a, 3.91 eV along b and 3.99 eV along c.", "Up to 11 eV, the mean ε₂, smoothed by 0.1 eV, has 5 peaks, of which the lowest in energy and the most prominent are 6.7 at 4.4 eV, 5.8 at 5.2 eV, 3.9 at 6.2 eV and 4.7 at 7.7 eV."]}, "run_times": {"this_property": ["HSE06 single point with band energies (32 atoms, 8 k-points, bands at 4 k-points): 38 s on 32 vCPUs (AMD EPYC).", "r²SCAN+rVV10 single point with independent-particle optics, 2 runs (32 atoms, 3×3×3 k-mesh): 28 s (1 k-point for the optics, 88 empty bands) and 7.2 min (182 empty bands, k·p interpolation between the k-points) on 16 vCPUs (AMD EPYC).", "Together these used 2.4 vCPU-hours."]}}